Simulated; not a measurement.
{"formula": "ScGaAl", "space_group": "Immm", "property": "optical response and colour of a metal", "method": {"name": "r²SCAN", "program": "dft", "known_error": "In our tests on 21 metals, its reflectance near 633 nm missed the measured one by 4 percentage points in the median, but by 19 to 28 in copper, TiN and AuAl₂, and in an earlier test by 38 in VN."}, "notes": ["The spectrum is that of independent particles, without local fields or spin–orbit coupling. The free electrons' damping isn't calculated, but taken as 0.1 eV. The transitions between bands are smeared by 0.1 eV, and their lifetimes, which would smooth peaks and dips, are left out.", "A reflectance is a flat surface's at normal incidence, and the colour is that of its mirror reflection in daylight. They and ε are means over polarisations. The film is free-standing and has that mean ε, and the sunlight is AM1.5G. The sphere is far smaller than the wavelength, and a value for a range is a mean over photon energy. The dip is the lowest clear local minimum from 390 to 750 nm, and its place is only rough.", "The lowest plasmon is taken as the first energy at which ε₁ rises through zero with an ε₂ under 2, or under 5 if that zero is sharp. The strongest peak of energy loss can lie far higher. Over 8 eV ε₁ often grazes zero, so the plasmon can be many eV wide, and another zero could have counted. Its energy hasn't been tested against measurement."], "values": {"unscreened_plasma_energy_of_free_electrons_eV": 4.4, "least_unscreened_plasma_energy_over_polarisations_eV": 3.74, "polarisation_of_plasmon_and_onset": "along b", "lowest_plasmon_eV": 15.01, "interband_onset_eV": null, "reflectance_percent": {"450 nm": 54, "550 nm": 49, "633 nm": 54, "650 nm": 55}, "permittivity_at_633_nm": {"ε1": 0.83, "ε2": 21}, "dip_in_reflectance": {"wavelength_nm": 520, "reflectance_percent": 47}, "interband_ε2": {"0.5 eV": 26, "0.75 eV": 26, "1 eV": 30, "1.25 eV": 29, "1.5 eV": 26, "2 eV": 20, "3 eV": 19, "5 eV": 9.2}, "colour_CIELAB": {"L*": 76, "a*": 6, "b*": -3, "C*": 7}, "sunlight_absorbed_by_an_opaque_piece_percent": 43, "daylight_through_a_10_nm_film_percent": 24, "width_of_hyperbolic_range_eV": 0.0, "absorption_of_a_small_sphere_in_water_um2_per_um3": {"400 to 700 nm": 12, "700 to 1350 nm": 4.7}, "mean_interband_ε2_from_800_to_2500_nm": 28}, "structure": {"cell": {"a": 4.346, "b": 6.464, "c": 7.581}, "sites": [["Sc", "4g", 0, 0.2518, 0], ["Ga", "4i", 0, 0, 0.334], ["Al", "4j", 0.5, 0, 0.1678]], "relaxed_in": "r²SCAN", "starting_structure": "a calculated one from the Alexandria database"}, "ground_state": {"method": "r²SCAN", "program": "dft", "energy_above_hull_meV_per_atom": 26, "magnetic_order": "none"}, "notes_on_the_results": {"notes": ["The free electrons' plasma energy is 4.40 eV (3.7 along a, 5.3 along b and 3.9 along c). The plasmon is given for light polarised along b, where the crystal conducts best. That polarisation's ε₁ first rises through zero at 2.16 eV, but with an ε₂ of 14 that is too damped to count as a plasmon. The lowest zero that is sharp, or has little loss, is the plasmon at 15.01 eV.", "Up to 8 eV, the mean ε₂ of the transitions between bands has local peaks of 30 at 1.1 eV and 22 at 2.7 eV. For light polarised along b, the ε₂ of the transitions between bands is already over 1 at 0.3 eV, the lowest energy that is looked at, so no onset is given. A clear window, in which it stays under 1 just above the plasmon, is looked for only where the plasmon lies under 5 eV.", "At 633 nm, by axis, ε is 2.5 + 24i along a, −3.3 + 16i along b and 3.3 + 23i along c.", "Between 0.5 and 5 eV, a small sphere of it in water absorbs with its most prominent peak at 2.28 eV, where its cross-section for each volume is 13 μm² per μm³ and ε is 2.3 + 13i for the polarisation that absorbs most. By 5 eV that cross-section has risen further, to 51. The sphere's plasmon needs ε₁ near −3.5 and a small ε₂.", "From 0.65 eV to 2.15 eV, ε₁ is negative for one polarisation and positive for another, and that is the widest of several such stretches. But to count as hyperbolic it has to be larger in size than ε₂ in both, and no such range is 0.05 eV wide. Within that stretch it comes nearest at 0.94 eV, where ε is 11 + 32i along a, −11 + 30i along b and 8.2 + 33i along c.", "The remaining notes are on the crystal's structure and ground state.", "Another structure of this formula, one from Alexandria in space group Pnma, lies 22 meV per atom below the crystal."]}, "run_times": {"this_property": ["r²SCAN single point with independent-particle optics (6 atoms, 576 k-points, 288-point k-mesh for the optics, 70 bands, k·p interpolation between the k-points): 85 s on 4 vCPUs (Intel Xeon)."]}}